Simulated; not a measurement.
{"formula": "LaN", "space_group": "Fm-3m", "property": "relaxed structure and ground state", "method": {"name": "r²SCAN0", "program": "dft", "in_general": "The crystal is relaxed with density functional theory in a plane-wave PAW code, using r²SCAN0, a hybrid of r²SCAN with a quarter of exact exchange, with spin. DFT starts from a learned potential's guess (PET-MAD or PET-OMat) where that lies near the starting structure, and from the starting structure too where the guess goes far. A few collinear magnetic orders are tried wherever a moment survives, and the relaxation keeps the starting symmetry unless such an order lowers it. All this is at 0 K, for perfectly ordered crystals, without zero-point energy, spin–orbit coupling, a Hubbard U or long-range dispersion forces. Here r²SCAN relaxes each crystal first and searches its magnetic orders. r²SCAN0 then relaxes it again on a coarser k-mesh, and its energy is corrected to the usual mesh by the change that r²SCAN shows between the two. In HSE06, where we tested it, that leaves an error of about 2 meV per atom in an insulator, and up to 20 in a metal. Where both functionals give a crystal no moments and a gap of over 0.15 eV, and r²SCAN shows that the coarser mesh displaces its structure, that is corrected in the same way."}, "values": {"volume_Å3_per_atom": 18.53, "density_g_per_cm3": 6.85, "formation_energy_eV_per_atom": -1.569, "band_gap_eV": 1.63, "least_direct_gap_eV": 1.63, "magnetic_order": "none"}, "structure": {"cell": {"a": 5.293}, "sites": [["La", "4a", 0, 0, 0], ["N", "4b", 0.5, 0.5, 0.5]], "relaxed_in": "r²SCAN0", "starting_structure": "a measured one from the Crystallography Open Database", "before_relaxation": {"space_group": "Fm-3m", "cell": {"a": 5.29}, "sites": [["La", "4a", 0, 0, 0], ["N", "4b", 0.5, 0.5, 0.5]]}}, "measured": ["Measured at an unlisted temperature: a = 5.290 Å (Monatshefte für Chemie 111, 1185, 1980; COD 1537959). The relaxed volume is 0.2% larger."], "notes_on_the_results": {"notes": ["Relaxed LaN: space group Fm-3m, 2 atoms in the primitive cell, 18.53 Å³ per atom, 6.85 g/cm³", "Neighbours: La has 6 N at 2.65 Å and 12 La at 3.74 Å [LaN₆ octahedron]. N has 6 La at 2.65 Å.", "Formation energy: −1.569 eV per atom, from double hcp La (space group P6_3/mmc) and N₂ molecules.", "Magnetism: no moments.", "r²SCAN had relaxed the crystal to 18.66 Å³ per atom.", "Band gap (r²SCAN0): 1.63 eV, direct, at X. On this structure r²SCAN's gap is 0.16 eV, and direct."]}, "run_times": {"this_calculation": ["r²SCAN single point, 7 runs (2 atoms): from 1 s (6×6×6 k-mesh, spin-polarised) to 2 s (7×7×7 k-mesh, spin-polarised, light settings) on 4 vCPUs, summing to 9 s.", "r²SCAN relaxation (2 atoms, 14×14×14 k-mesh, 6 steps): 21 s on 4 vCPUs (Intel Xeon Platinum 8175M).", "r²SCAN0 relaxation (2 atoms, 6×6×6 k-mesh, 4 steps): 23 s on 16 vCPUs (AMD EPYC).", "r²SCAN single point with band energies, 2 runs (2 atoms, 9×9×9 k-mesh): 1 s (bands at 108 k-points) and 2 s (bands at 3 k-points) on 4 vCPUs.", "r²SCAN0 single point (2 atoms, 7×7×7 k-mesh): 4 s on 16 vCPUs (AMD EPYC).", "r²SCAN0 single point with band energies (2 atoms, 7×7×7 k-mesh, bands at 1 k-point): 6 s on 16 vCPUs (AMD EPYC).", "Together these used 11 vCPU-minutes."]}}